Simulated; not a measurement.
{"conductor": "CoSi2 (fluorite)", "boundary": "Σ3 (112)[1-10] symmetric tilt boundary", "disorientation_deg": 60.0, "guest": "Cl in place of Si", "series": ["The resistance that guests add to the Σ3 (112)[1-10] symmetric tilt boundary of CoSi2 (fluorite)", "The resistance that Cl adds to conductors' grain boundaries"], "method": "Landauer transmission at zero bias between two semi-infinite perfect crystals, from plane-wave PAW DFT in our DFT code, in r²SCAN, PBEsol and LAK (the meta-GGA of Lebeda, Aschebrock and Kümmel), all on one structure. The junction's potential comes from a slab of 135 atoms, with about 15 Å or more of each crystal, k-points that span 38 Å or more, a Gaussian smearing of 0.1 eV and no search for lower electronic states. Each crystal's potential comes from a bulk run of its own. The plane waves fade out smoothly around 510 eV in r²SCAN, 390 eV in PBEsol and 570 eV in LAK. The conductance per area, G, is averaged over the electrons' energies at 300 K, with the atoms at rest, and is summed over 641 inequivalent k-points in r²SCAN, which the program refined. With G₁ and G₂ the perfect crystals' ballistic conductances, the specific resistance is 1/G − (1/G₁ + 1/G₂)/2, a formula that takes the arriving electrons' directions to be randomised. 1 fΩ m² is 10⁻¹⁵ Ω m². Those sizes and methods are of the cell with 2.89 guests per nm². The clean boundary has the same cutoffs, in its own repeat.", "structure_found_by": "The clean boundary is flat, ordered and at 0 K. 869 trials on interatomic potentials, ranked by the learned potential PET-MAD, proposed its forms, at the crystal's own composition. r²SCAN relaxed the best in a periodic bicrystal, whose boundaries are about 12 Å apart, and this is the lowest that ended soundly, or the simplest that ties with it. It was then set between two perfect crystals at r²SCAN's lattice, which were held at the offset of that bicrystal's grains, and r²SCAN relaxed the 19 Å between them again, in a slab with about 7 Å or more of each. At 0.96 guests per nm², a learned potential proposed the guest's sites, r²SCAN relaxed 6 of them, and the lowest sound one was taken. Each denser cell starts from that site in a smaller repeat, with no new search, so it needn't be the lowest form at its coverage, and whether it would form wasn't calculated. Every cell was relaxed as a bicrystal with guests at one of its two boundaries, whose grains could part and slide, and then between perfect crystals as the clean one was. The guests are an ordered array, and not a random one. The dilute guest had no moment over 0.1 μB, so no cell has spin.", "tests": "On 15 ordered grain boundaries in 11 conductors, 25 Å of each crystal in the slab changed the resistance by at most 0.5%. Relaxing a region about 10 Å thicker around each of those boundaries changed its resistance by at most 2%. As a second code, SIESTA with TBtrans repeated 200 of our smaller ordered boundaries in PBEsol, on the same structures and by the same formula. Of those, 95 had a guest, and 183 were drawn at random. It gave no result on 2 more. Our DFT code's whole resistance differed from SIESTA's by a median 1.3%, and by at most 20%. In seven null tests, in which the guest was the host's own atom in a shaken supercell, the resistance came within 1.5% of the clean boundary's, and our margin for a real change is twice that. Without the refined run, what the guests add in the main method moved by a median 0.2% of the clean boundary's resistance, and by at most 3%, in 51 cells of 19 cases. A null test at copper's coherent twin was then 3.6% off, so without that run the margin is 7% at a boundary that reflects under a tenth.", "lab_check": "We found no usable measurement of what a known amount of an impurity adds to a boundary's resistance. On elemental metals' clean boundaries this method missed its lab check, as in earlier studies, since real polycrystals resisted up to several times as much.", "the_dilute_site": {"about": "In r²SCAN, PBEsol and RPBE, on r²SCAN's structures, scaled to each method's lattice, at a fixed length and at 0 K. A negative energy favours the boundary over the guest's lowest such site in the bulk. That form was also relaxed in a larger cell, of 324 sites, and these energies count from there. In 20 tests, twice the area moved such an energy by about 0.04 eV on average (3 to 6% of the mean size), and by 0.2 eV at most. The lab check above isn't of these energies.", "sort": "in place of Si", "distance_from_the_boundary's_plane_A": 0.08}, "by_coverage": [{"guests_per_nm2": 0.96, "guests'_spacing_along_their_rows_and_between_those_A": [9.2, 11.3], "doubts": ["Some of these results are doubtful; see the notes after them."], "results": {"r²SCAN": {"specific_resistance_fOhm_m2": 1.32, "conductance_per_fOhm_m2": 0.3925, "perfect_crystal's_ballistic_conductance_per_fOhm_m2": 0.811, "percent_of_channels_reflected": 51.6, "program's_estimate_of_the_k_sum's_error_in_the_conductance_percent": 0.6}, "PBEsol": {"specific_resistance_fOhm_m2": 1.24, "conductance_per_fOhm_m2": 0.4064, "perfect_crystal's_ballistic_conductance_per_fOhm_m2": 0.817, "percent_of_channels_reflected": 50.3, "program's_estimate_of_the_k_sum's_error_in_the_conductance_percent": 0.6}, "LAK": {"specific_resistance_fOhm_m2": 1.38, "conductance_per_fOhm_m2": 0.3813, "perfect_crystal's_ballistic_conductance_per_fOhm_m2": 0.806, "percent_of_channels_reflected": 52.7, "program's_estimate_of_the_k_sum's_error_in_the_conductance_percent": 0.7}}, "clean_boundary's_specific_resistance_fOhm_m2": {"r²SCAN": 1.71, "PBEsol": 1.6, "LAK": 1.8}, "added_resistance_fOhm_m2": {"r²SCAN": -0.39, "PBEsol": -0.37, "LAK": -0.42}, "added_as_percent_of_the_clean": {"r²SCAN": -23, "PBEsol": -23, "LAK": -23}, "agreement": "All 3 methods with a value have it lower the resistance, by 23%.", "in_r²SCAN": {"guest's_neighbours_within_1.25_times_its_shortest_bonds_A": {"Co": [2.22, 2.33, 2.34], "Si": [2.64, 2.84]}, "widening_over_the_clean_boundary_A": 0.02, "grains'_slide_from_the_start_A": 0.12, "largest_change_in_a_distance_under_3.5_A_from_the_start_A": 0.06, "guest's_Bader_charge_e": -0.58}, "notes_on_the_results": {"doubts": ["In r²SCAN and PBEsol and LAK this cell or the clean one lacks the second, refined self-consistent run, so their difference is less sure."]}}, {"guests_per_nm2": 2.89, "guests'_spacing_along_their_rows_and_between_those_A": [3.8, 9.2], "doubts": ["Some of these results are doubtful; see the notes after them."], "results": {"r²SCAN": {"specific_resistance_fOhm_m2": 1.77, "conductance_per_fOhm_m2": 0.3335, "perfect_crystal's_ballistic_conductance_per_fOhm_m2": 0.812, "percent_of_channels_reflected": 58.9, "program's_estimate_of_the_k_sum's_error_in_the_conductance_percent": 0.6}, "PBEsol": {"specific_resistance_fOhm_m2": 1.68, "conductance_per_fOhm_m2": 0.3439, "perfect_crystal's_ballistic_conductance_per_fOhm_m2": 0.817, "percent_of_channels_reflected": 57.9, "program's_estimate_of_the_k_sum's_error_in_the_conductance_percent": 0.6}, "LAK": {"specific_resistance_fOhm_m2": 1.84, "conductance_per_fOhm_m2": 0.3253, "perfect_crystal's_ballistic_conductance_per_fOhm_m2": 0.807, "percent_of_channels_reflected": 59.7, "program's_estimate_of_the_k_sum's_error_in_the_conductance_percent": 0.6}}, "clean_boundary's_specific_resistance_fOhm_m2": {"r²SCAN": 1.71, "PBEsol": 1.6, "LAK": 1.8}, "added_resistance_fOhm_m2": {"r²SCAN": 0.06, "PBEsol": 0.08, "LAK": 0.03}, "added_as_percent_of_the_clean": {"r²SCAN": 3, "PBEsol": 5, "LAK": 2}, "agreement": "The change is within our margin of 3% in some of the methods.", "in_r²SCAN": {"guest's_neighbours_within_1.25_times_its_shortest_bonds_A": {"Co": [2.18, 2.27, 2.3], "Si": [2.77]}, "widening_over_the_clean_boundary_A": 0.06, "grains'_slide_from_the_start_A": 0.55, "largest_change_in_a_distance_under_3.5_A_from_the_start_A": 0.58, "guest's_Bader_charge_e": -0.56}, "notes_on_the_results": {"doubts": ["From its start at the searched site the grains slid by 0.6 Å, and neighbours' distances changed by up to 0.6 Å. So the boundary has changed its form, and the added resistance includes that.", "In r²SCAN and PBEsol and LAK this cell or the clean one lacks the second, refined self-consistent run, so their difference is less sure."]}}], "the_boundary": {"about": "In r²SCAN, for the clean boundary in the periodic bicrystal. A bond joins unlike atoms within 2.88 Å. An atom is disturbed if its neighbours lie, as a root mean square, over a tenth of the shortest bond from their places in either grain.", "lattice_constants_A": [5.316, 5.316, 5.316], "energy_J_m2": 0.712, "excess_volume_A3_per_A2": 0.14, "repeat's_area_A2": 34.6, "the_boundary's_plane_is": "no mirror or glide plane", "disturbed_atoms_per_nm2": 43.3, "net_bonds_missing_per_nm2": 2.9, "shortest_distances_A": {"bicrystal": {"Co–Co": 2.41, "Co–Si": 2.22, "Si–Si": 2.42}, "bulk": {"Co–Co": 3.76, "Co–Si": 2.3, "Si–Si": 2.66}}}, "structure_at_2.89_guests_per_nm2": {"guest's_place_among_the_atoms_between_counted_from_0": 24, "repeat_in_the_plane_A": [[3.7587, 0.0, 0.0], [0.0, 9.2068, 0.0]], "lower_crystal": {"fills_the_heights_below_A": 2.698, "vectors_A": [[-3.7587, 0.0, 0.0], [0.0, -9.2068, 0.0], [1.8793, -3.0689, 1.085]], "atoms_A": [["Co", 2.82, -1.122, -0.014], ["Si", 2.82, -0.355, 2.156], ["Si", 2.82, 1.18, 6.496]]}, "atoms_between_A": [["Si", 0.94, 1.172, 3.225], ["Si", 0.941, 5.777, 3.252], ["Co", 0.94, 8.078, 3.242], ["Si", 2.82, 7.312, 4.332], ["Si", 2.82, 2.709, 4.323], ["Co", 2.82, 5.008, 4.331], ["Si", 0.941, 4.238, 5.413], ["Si", 0.941, 8.831, 5.418], ["Co", 0.941, 1.925, 5.395], ["Si", 2.82, 1.166, 6.47], ["Co", 2.82, 8.07, 6.519], ["Si", 2.82, 5.763, 6.502], ["Si", 0.941, 2.704, 7.546], ["Si", 0.941, 7.296, 7.598], ["Co", 0.941, 4.997, 7.603], ["Co", 2.82, 1.947, 8.64], ["Si", 2.82, 8.849, 8.66], ["Si", 2.82, 4.229, 8.685], ["Si", 0.941, 1.199, 9.653], ["Co", 0.941, 8.04, 9.774], ["Si", 0.941, 5.655, 9.772], ["Si", 2.82, 7.104, 10.566], ["Si", 2.82, 2.588, 10.81], ["Co", 2.82, 4.915, 10.936], ["Cl", 0.941, 8.808, 11.939], ["Co", 0.941, 1.783, 12.008], ["Si", 0.941, 4.025, 12.049], ["Si", 2.82, 6.687, 13.038], ["Co", 2.82, 4.513, 13.33], ["Si", 2.82, 2.281, 13.359], ["Co", 0.941, 7.739, 13.943], ["Si", 0.941, 5.402, 14.276], ["Si", 0.941, 0.887, 14.387], ["Si", 2.82, 8.426, 15.081], ["Si", 2.82, 3.873, 15.452], ["Co", 2.82, 1.484, 15.514], ["Si", 0.941, 7.069, 16.277], ["Co", 0.941, 4.765, 16.459], ["Si", 0.941, 2.444, 16.522], ["Co", 2.82, 7.962, 17.315], ["Si", 2.82, 5.612, 17.506], ["Si", 2.82, 1.027, 17.72], ["Si", 0.941, 8.655, 18.558], ["Si", 0.941, 4.076, 18.652], ["Co", 0.941, 1.773, 18.704], ["Si", 2.82, 2.597, 19.744], ["Si", 2.82, 7.192, 19.62], ["Co", 2.82, 4.901, 19.688], ["Si", 0.941, 5.638, 20.783], ["Si", 0.94, 1.014, 20.838], ["Co", 0.941, 7.929, 20.744]], "upper_crystal": {"fills_the_heights_above_A": 21.33, "vectors_A": [[3.7587, 0.0, 0.0], [0.0, 9.2068, 0.0], [-1.8793, 3.0689, 1.085]], "atoms_A": [["Co", 0.94, 11.013, 12.107], ["Si", 0.94, 10.246, 14.277], ["Si", 0.94, 8.712, 18.618]]}}, "run_times": ["r²SCAN relaxation between two leads, in our DFT code (87 atoms): 24 s on one H200.", "r²SCAN relaxation of a bicrystal and its third vector, in our DFT code, 2 runs (198 atoms): 11 to 15 s each on one H100.", "r²SCAN relaxation between two leads, in our DFT code, 2 runs (87 to 261 atoms): 185 to 609 s each on 32 vCPUs (Intel Xeon).", "r²SCAN transmission in our DFT code, 3 runs (135 to 405 atoms): 70 to 401 s each on one H100.", "PBEsol transmission in our DFT code, 2 runs (135 to 405 atoms): 84 to 300 s each on one H100.", "LAK transmission in our DFT code, 3 runs (135 to 405 atoms): 63 to 469 s each on one H100.", "PBEsol transmission in our DFT code (135 atoms): 467 s on 32 vCPUs (AMD EPYC).", "r²SCAN relaxation of a bicrystal and its third vector, in our DFT code, 2 runs (66 atoms): 37 to 249 s each on 16 vCPUs (AMD EPYC, Intel Xeon 6975P-C)."]}